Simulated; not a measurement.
{"material": "amorphous SiO₂/largely crystalline HfO₂ with an oxide layer of 75% Ag and 25% Ti", "family": "dipole layers between amorphous silica and largely crystalline hafnia", "design": {"dopant": "Ag", "codopant": "Ti", "share": 25}, "added_cations_1e14_per_cm2": {"Ag": 5.44, "Ti": 1.81}, "method": "Learned potentials made this structure. NEP89 quenched the two films, and PET-MAD relaxed them, and then, with every mass set to 25 u, melted the middle of the stack at 5000 K, held it at 3200 K for 4.5 ps, cooled it to 1400 K in 9 ps and then to 100 K, and relaxed it. r²SCAN at 500 eV (PAW, Γ point, dipole correction) then relaxed it for up to 12 steps, towards 0.12 eV/Å. Atoms tagged 0 stayed where the potentials put them, and those tagged 2 moved as one body. The undoped stacks' and crystalline oxides' values were calculated beforehand in the DFT code, with the same PAW files. A threshold shift is the vacuum step of a blank, which is the same stack with a layer of HfO₂, less this stack's.", "check_against_measurements": "This method missed its check: for six elements, differences between mean shifts were 0.32 V off, where 0.25 was allowed and predicting no change gives 0.44. That supports a large change's direction, and not its size. The other quantities are unchecked. No measured shift was compared for Ag. Measured with Ti alone, in other stacks: about +0.25 V for 1 nm of its oxide (Maeng et al., Applied Physics Letters 96, 082905, 2010).", "limits": "There is no silicon channel, gate metal or fixed charge, and the layer was put at the interface by hand. The potentials have no explicit long-range electrostatics. PET-MAD's energies favour large dipoles more than r²SCAN's do, so it probably exaggerates differences between layers. The slab's free faces can set its gap. The melt's height is fixed by an assumed volume for each oxide, which the added thickness mostly repeats.", "note": "This is one small glass. Its step scatters from glass to glass by 0.6 to 1.2 V, depending on the layer, so only the mean of many is a prediction. A state's shares are as the DFT code divides it among the atoms, and another division would give other shares.", "zero_of_the_shifts": "The blank only adds HfO₂ to HfO₂, which should shift nothing, yet its vacuum step lies 0.26 ± 0.05 V from that of the stack with no layer, for an unknown cause. So the zero of these shifts is unsure by about that much, and those from the blank were mostly more negative than the measured ones.", "threshold_shift_of_all_cells_V": {"mean": -0.882, "standard_error": 0.079, "cells": 122, "mean_from_the_stack_with_no_layer": -0.603}, "r2SCAN": {"vacuum_step_hafnia_less_silica_eV": -0.27, "slab_gap_eV": 2.433, "highest_filled_state_shares": {"O": 0.38, "Si": 0.01, "Hf": 0.02, "Ag": 0.59, "Ti": 0.0}, "lowest_empty_state_shares": {"O": 0.4, "Si": 0.06, "Hf": 0.02, "Ag": 0.48, "Ti": 0.04}, "threshold_shift_V": -1.192, "largest_force_left_eV_per_angstrom": 0.07, "dopants": {"Ag": {"effective_coordination_number": 2.63, "oxygen_bond_angstrom": 2.255, "share_of_its_oxygens_on_Si": 0.71, "share_of_its_oxygens_on_Hf": 0.57}, "Ti": {"effective_coordination_number": 3.97, "oxygen_bond_angstrom": 1.837, "share_of_its_oxygens_on_Si": 0.22, "share_of_its_oxygens_on_Hf": 0.89}}, "Si_O_Si_bridges": 42, "oxygens_on_one_Si": 12, "O_O_bonds": 0}, "structure_from_the_learned_potentials": {"cell_angstrom": [10.5, 10.5, 28.0], "elements": "O Si O O O O O O O O O O O Si Si Si O O Si Si O O O O Si Si O Si Si O Si O Si O O O O Si O Si Si O O O Si O O O O O Si O O O O O O O Si O Si O Si O O Si Si Si Si O O O Hf O O Hf Hf O O O O O O O O O O O O Hf O O O Hf O Hf O O O O O O Hf O Hf O O Hf Hf Hf O O Hf O O O Hf Hf O O O O Hf O Hf Hf O Hf O Hf O Hf O O Hf Hf O O O Hf O O O Hf O Ag Ag O Ag O Ag O Ti Ag Ag O O O Ti", "tags": "011001110001000011001101111100011001001110000010100101100001111000110011111211222221112122211112112122211122112122221122112121221122211222111212111111111111111", "positions_angstrom": [[9.02, 7.674, 5.922], [7.67, 9.76, 11.428], [2.93, 7.794, 10.689], [6.569, 7.898, 8.531], [5.704, 0.952, 7.573], [8.727, 0.249, 12.134], [8.279, 8.373, 10.651], [2.628, 1.925, 9.232], [7.184, 9.766, 5.984], [5.627, 4.313, 5.355], [6.888, 3.154, 7.24], [1.377, 3.2, 11.213], [9.786, 10.264, 5.881], [10.114, 6.482, 6.26], [3.222, 9.884, 6.202], [6.782, 3.162, 5.612], [6.623, 9.45, 12.616], [2.906, 4.777, 14.692], [4.653, 4.762, 6.621], [9.652, 3.538, 5.896], [5.53, 6.159, 10.208], [0.62, 8.016, 10.213], [3.261, 10.345, 7.754], [5.787, 2.512, 9.644], [4.757, 5.108, 11.173], [1.803, 6.979, 9.727], [1.972, 10.241, 10.26], [1.608, 4.609, 15.668], [9.175, 4.836, 8.518], [6.327, 1.685, 5.121], [5.993, 0.391, 6.049], [8.632, 4.55, 14.997], [1.706, 8.887, 11.101], [0.166, 2.249, 5.754], [3.303, 5.57, 6.197], [10.466, 5.236, 12.364], [5.41, 5.811, 7.587], [2.508, 6.942, 6.614], [1.585, 9.085, 12.661], [5.566, 2.469, 11.262], [7.674, 8.913, 9.198], [2.224, 7.022, 8.206], [3.272, 8.268, 6.121], [9.987, 6.098, 7.852], [8.67, 9.215, 6.412], [1.891, 0.118, 5.58], [7.033, 10.233, 9.939], [4.352, 3.371, 7.458], [9.628, 2.969, 16.931], [10.084, 5.055, 5.449], [0.534, 0.724, 6.284], [9.737, 4.302, 9.941], [1.067, 7.062, 5.902], [3.928, 2.083, 11.489], [5.791, 4.01, 11.739], [8.748, 9.251, 8.034], [8.274, 3.358, 5.04], [9.363, 3.619, 7.479], [5.638, 2.512, 8.046], [3.647, 4.28, 10.293], [9.533, 3.254, 15.248], [4.104, 5.843, 12.474], [0.435, 4.598, 11.001], [4.597, 10.316, 5.481], [0.81, 0.624, 7.913], [6.348, 6.304, 8.787], [2.844, 2.868, 10.516], [4.082, 5.767, 14.126], [2.168, 0.381, 8.803], [7.698, 5.417, 8.782], [6.383, 1.533, 12.202], [1.472, 5.508, 10.154], [0.086, 7.022, 17.496], [0.822, 6.028, 15.818], [7.166, 8.15, 19.355], [1.968, 0.465, 22.527], [2.061, 9.205, 18.591], [0.209, 8.434, 19.21], [3.718, 6.864, 22.959], [3.717, 9.671, 22.9], [7.216, 9.673, 22.907], [7.219, 1.614, 22.958], [3.718, 4.422, 22.905], [7.256, 10.16, 17.644], [7.331, 3.415, 19.281], [4.506, 5.781, 18.723], [8.958, 4.468, 20.951], [10.2, 0.437, 18.279], [8.967, 7.189, 21.144], [8.967, 0.467, 22.53], [5.466, 9.716, 20.946], [0.259, 5.518, 18.898], [3.56, 3.405, 19.334], [7.305, 5.782, 15.866], [8.706, 5.724, 17.444], [1.968, 5.716, 22.532], [3.759, 8.547, 19.409], [4.029, 2.091, 15.094], [8.957, 9.717, 20.946], [0.66, 3.475, 14.994], [7.216, 4.424, 22.913], [5.467, 4.468, 20.95], [5.469, 0.466, 22.531], [5.97, 10.405, 15.255], [5.419, 3.861, 18.725], [2.474, 0.642, 17.776], [3.718, 1.612, 22.957], [0.219, 3.052, 21.432], [0.812, 1.89, 17.794], [2.336, 5.124, 18.928], [1.966, 4.464, 20.949], [1.311, 8.72, 16.657], [3.72, 8.302, 21.429], [1.969, 1.937, 21.14], [5.468, 7.189, 21.146], [1.965, 9.712, 20.944], [5.369, 7.626, 18.582], [9.14, 4.22, 18.692], [0.216, 9.671, 22.897], [0.219, 6.864, 22.957], [4.082, 9.003, 17.069], [6.137, 4.492, 16.973], [0.218, 8.301, 21.428], [5.142, 2.246, 17.353], [7.218, 3.057, 21.434], [8.743, 9.544, 18.726], [7.219, 6.865, 22.96], [3.719, 3.053, 21.431], [0.27, 3.009, 19.298], [7.42, 0.856, 13.858], [0.22, 1.612, 22.956], [8.967, 5.718, 22.535], [5.47, 1.939, 21.146], [7.704, 7.335, 14.709], [7.359, 9.001, 15.962], [5.469, 5.717, 22.535], [8.968, 1.941, 21.143], [0.217, 4.422, 22.903], [9.065, 8.358, 17.132], [4.372, 0.61, 16.4], [2.011, 4.031, 17.164], [1.968, 7.186, 21.142], [6.25, 7.367, 16.823], [7.218, 8.306, 21.432], [6.697, 2.492, 14.894], [4.835, 8.464, 11.92], [8.852, 6.574, 13.055], [2.147, 6.973, 18.14], [3.746, 0.469, 13.092], [3.666, 7.252, 14.607], [10.396, 9.558, 13.859], [3.064, 10.129, 14.998], [5.356, 3.267, 15.615], [10.49, 1.697, 12.359], [1.058, 6.914, 13.556], [8.591, 10.01, 14.816], [5.465, 5.121, 14.668], [9.159, 2.031, 14.272], [2.914, 8.55, 15.73]]}, "structure_after_r2SCAN": {"cell_angstrom": [10.5, 10.5, 28.0], "elements": "O Si O O O O O O O O O O O Si Si Si O O Si Si O O O O Si Si O Si Si O Si O Si O O O O Si O Si Si O O O Si O O O O O Si O O O O O O O Si O Si O Si O O Si Si Si Si O O O Hf O O Hf Hf O O O O O O O O O O O O Hf O O O Hf O Hf O O O O O O Hf O Hf O O Hf Hf Hf O O Hf O O O Hf Hf O O O O Hf O Hf Hf O Hf O Hf O Hf O O Hf Hf O O O Hf O O O Hf O Ag Ag O Ag O Ag O Ti Ag Ag O O O Ti", "tags": "011001110001000011001101111100011001001110000010100101100001111000110011111211222221112122211112112122211122112122221122112121221122211222111212111111111111111", "positions_angstrom": [[9.02, 7.674, 5.922], [7.656, 9.674, 11.399], [2.918, 7.768, 10.684], [6.569, 7.898, 8.531], [5.704, 0.952, 7.573], [8.714, 0.154, 12.099], [8.282, 8.317, 10.608], [2.65, 1.908, 9.206], [7.184, 9.766, 5.984], [5.627, 4.313, 5.355], [6.888, 3.154, 7.24], [1.388, 3.159, 11.166], [9.786, 10.264, 5.881], [10.114, 6.482, 6.26], [3.222, 9.884, 6.202], [6.782, 3.162, 5.612], [6.609, 9.336, 12.577], [2.922, 4.545, 14.545], [4.653, 4.762, 6.621], [9.652, 3.538, 5.896], [5.548, 6.121, 10.201], [0.609, 7.985, 10.188], [3.261, 10.345, 7.754], [5.792, 2.471, 9.636], [4.788, 5.034, 11.127], [1.8, 6.955, 9.722], [1.967, 10.216, 10.243], [1.632, 4.355, 15.53], [9.175, 4.836, 8.518], [6.327, 1.685, 5.121], [5.993, 0.391, 6.049], [8.659, 4.326, 14.915], [1.69, 8.857, 11.074], [0.166, 2.249, 5.754], [3.303, 5.57, 6.197], [10.53, 5.169, 12.355], [5.41, 5.811, 7.587], [2.508, 6.942, 6.614], [1.572, 9.051, 12.629], [5.571, 2.395, 11.253], [7.676, 8.895, 9.185], [2.224, 7.022, 8.206], [3.272, 8.268, 6.121], [9.987, 6.098, 7.852], [8.67, 9.215, 6.412], [1.891, 0.118, 5.58], [7.02, 10.192, 9.932], [4.352, 3.371, 7.458], [9.691, 2.698, 16.809], [10.084, 5.055, 5.449], [0.534, 0.724, 6.284], [9.74, 4.292, 9.933], [1.067, 7.062, 5.902], [3.922, 2.057, 11.476], [5.815, 3.938, 11.71], [8.748, 9.251, 8.034], [8.274, 3.358, 5.04], [9.363, 3.619, 7.479], [5.638, 2.512, 8.046], [3.675, 4.236, 10.229], [9.562, 3.029, 15.15], [4.092, 5.74, 12.405], [0.459, 4.556, 10.976], [4.597, 10.316, 5.481], [0.81, 0.624, 7.913], [6.348, 6.304, 8.787], [2.86, 2.846, 10.489], [4.082, 5.579, 14.043], [2.168, 0.381, 8.803], [7.698, 5.417, 8.782], [6.35, 1.414, 12.175], [1.485, 5.469, 10.122], [0.118, 6.734, 17.389], [0.84, 5.766, 15.692], [7.246, 7.844, 19.226], [2.035, 0.135, 22.393], [2.096, 8.928, 18.491], [0.257, 8.102, 19.096], [3.784, 6.534, 22.825], [3.784, 9.341, 22.766], [7.283, 9.343, 22.773], [7.286, 1.284, 22.824], [3.784, 4.092, 22.771], [7.365, 9.96, 17.58], [7.395, 3.11, 19.143], [4.547, 5.505, 18.641], [9.024, 4.138, 20.817], [10.352, 0.098, 18.196], [9.033, 6.859, 21.01], [9.034, 0.137, 22.396], [5.533, 9.386, 20.812], [0.327, 5.211, 18.766], [3.611, 3.114, 19.196], [7.325, 5.554, 15.786], [8.733, 5.443, 17.359], [2.035, 5.386, 22.398], [3.798, 8.247, 19.28], [3.98, 1.899, 15.045], [9.023, 9.387, 20.812], [0.68, 3.238, 14.83], [7.282, 4.094, 22.779], [5.533, 4.138, 20.816], [5.536, 0.136, 22.397], [5.983, 10.209, 15.216], [5.477, 3.58, 18.621], [2.547, 0.384, 17.676], [3.784, 1.282, 22.823], [0.285, 2.722, 21.298], [0.872, 1.601, 17.661], [2.398, 4.844, 18.804], [2.032, 4.134, 20.815], [1.313, 8.478, 16.566], [3.786, 7.972, 21.295], [2.035, 1.607, 21.006], [5.534, 6.859, 21.012], [2.032, 9.382, 20.81], [5.416, 7.341, 18.513], [9.197, 3.93, 18.582], [0.282, 9.341, 22.763], [0.285, 6.534, 22.823], [4.085, 8.792, 16.96], [6.131, 4.284, 16.874], [0.285, 7.971, 21.294], [5.174, 2.015, 17.244], [7.284, 2.727, 21.3], [8.827, 9.257, 18.623], [7.286, 6.535, 22.826], [3.785, 2.723, 21.297], [0.33, 2.693, 19.164], [7.383, 0.677, 13.831], [0.286, 1.282, 22.822], [9.033, 5.388, 22.401], [5.537, 1.609, 21.012], [7.66, 7.123, 14.62], [7.366, 8.784, 15.912], [5.535, 5.387, 22.401], [9.034, 1.611, 21.009], [0.283, 4.092, 22.769], [9.091, 8.076, 17.014], [4.359, 0.399, 16.332], [2.058, 3.772, 17.012], [2.034, 6.856, 21.008], [6.264, 7.136, 16.742], [7.284, 7.976, 21.298], [6.667, 2.33, 14.813], [4.773, 8.414, 11.976], [8.912, 6.411, 13.072], [2.198, 6.694, 17.989], [3.596, 0.451, 13.048], [3.638, 7.049, 14.527], [10.355, 9.408, 13.792], [3.06, 9.944, 14.906], [5.314, 3.079, 15.528], [10.487, 1.582, 12.298], [1.096, 6.852, 13.563], [8.566, 9.799, 14.741], [5.463, 4.944, 14.58], [9.142, 1.808, 14.201], [2.908, 8.355, 15.643]]}, "run_times": ["melt and quench of 2 cells with the learned potential PET-MAD, 64 runs (159 atoms): 2,038 to 5,096 s each on 4 vCPUs (AMD EPYC, Intel Xeon).", "r²SCAN relaxation, 122 runs (159 atoms): 91 to 1,051 s each on 16 vCPUs (AMD EPYC, Intel Xeon).", "HSE06 single point, 4 runs (159 atoms): 439 to 852 s each on 16 vCPUs (AMD EPYC, Intel Xeon)."]}